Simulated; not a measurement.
{"formula": "ScTiFe4", "space_group": "F-43m", "property": "magnetic ground state among collinear orders", "method": {"name": "r²SCAN", "program": "dft", "known_error": "On metals of V to Ni other than oxides and halides in our tests, it told rightly whether a magnet has a net moment or is an antiferromagnet in 82 of 96, made strong magnets' net moments 14% too large on average, and gave moments to 13 of 22 that have no magnetic order. Its competing phases and elements may have used one too. Put on one zero, their energies agreed within 0.13 meV per atom in nine of ten, but about one magnetic run in fifty ended in another state."}, "notes": ["The moments are spins alone, and a site's is that within a sphere whose radius is about 0.4 of its atom's shortest bond.", "Moments that are too large can reverse the polarisation's sign, as they do in iron.", "In our tests r²SCAN made most magnetic metals' net moments too large, a few by over half. A weak moment can be several times too large, and even a large one may not be real."], "caution": "Some of these results are doubtful; see the notes after them.", "structure": {"cell": {"a": 6.947}, "sites": [["Sc", "4a", 0, 0, 0], ["Ti", "4c", 0.25, 0.25, 0.25], ["Fe", "16e", 0.6251, 0.6251, 0.6251]], "relaxed_in": "r²SCAN", "starting_structure": "a calculated one from the Alexandria database"}, "values": {"magnetic_order": "ferrimagnetic", "kind_of_order_is_decided_in_this_method": true, "net_moment_μB_per_formula_unit": 6.83, "magnetisation_T": 0.95, "site_moments_μB": {"Sc": -0.58, "Ti": -1.4, "Fe": 2.55}, "spin_polarisation_at_fermi_level_percent": -24, "list_of_orders": [{"order": "the ground state's order (spins opposed in none of the Fe–Fe pairs at 2.46 Å and all of the Fe–Ti pairs at 2.88 Å)", "energy_meV_per_magnetic_atom": 0}, {"order": "spins opposed in 1/4 of the Fe–Fe pairs at 2.46 Å and 3/4 of the Fe–Ti pairs at 2.88 Å (0.6 μB on Ti)", "energy_meV_per_magnetic_atom": 184}, {"order": "spins opposed in 1/4 of the Fe–Fe pairs at 2.46 Å and half of the Fe–Ti pairs at 2.88 Å (0.4 μB on Ti)", "energy_meV_per_magnetic_atom": 187}]}, "ground_state": {"method": "r²SCAN", "program": "dft", "energy_above_hull_meV_per_atom": 0}, "notes_on_the_results": {"notes": ["By their coarse meshes of k-points, the list's energies can be several meV off.", "The polarisation is averaged over about 0.1 eV, and is negative since it favours the minority spin.", "Spins are parallel out to 2.46 Å, and opposed in all of the Fe–Ti pairs at 2.88 Å.", "This is the lowest state found from 13 collinear starts. The list's distances and energies, per Ti or Fe atom, are from rougher runs with fewer k-points, on the structure relaxed from parallel spins. Some spins of a parallel start turned over by themselves, so there is no relaxed parallel state to compare with. The list leaves out further states, from +233 up."]}}